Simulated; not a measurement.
{"formula": "Ni2CoSe6", "space_group": "C2/m", "property": "plasma frequency and Fermi velocity", "method": {"name": "r²SCAN+rVV10", "program": "The DFT code and BoltzTraP2 26.3.1", "known_error": "In our tests on 28 metals, its plasma frequencies missed the measured ones by 13% in the median and were mostly too high, most of all in the magnets Fe and FeSn, at 1.7 and 2.6 times the measured."}, "notes": ["BoltzTraP2 interpolated the bands from 352 irreducible k-points. The sums over the Fermi surface are at 300 K, without spin–orbit coupling. The plasma frequency is Drude's, unscreened. All electrons are taken to have one mean free path λ, which isn't calculated. Correlations that make electrons heavier are left out."], "values": {"plasma_frequency_eV": 2.67, "rms_fermi_velocity_1e5_m_per_s": 4.13, "resistivity_times_mean_free_path_1e-16_ohm_m2": 32.4, "lowest_plasma_frequency_eV": 1.79, "highest_plasma_frequency_eV": 3.12, "resistivity_times_mean_free_path_along_best_axis_1e-16_ohm_m2": 26.4, "resistivity_times_mean_free_path_along_worst_axis_1e-16_ohm_m2": 56.5}, "structure": {"cell": {"a": 10.697, "b": 3.569, "c": 10.618, "beta": 121.68}, "sites": [["Ni", "4i", 0.3332, 0, 0.6672], ["Co", "2a", 0, 0, 0], ["Se", "4i", 0.1061, 0, 0.4385], ["Se", "4i", 0.2266, 0, 0.2249], ["Se", "4i", 0.44, 0, 0.1054]], "relaxed_in": "r²SCAN+rVV10", "starting_structure": "a calculated one from the Alexandria database"}, "ground_state": {"method": "r²SCAN+rVV10", "program": "dft", "energy_above_hull_meV_per_atom": 34, "magnetic_order": "none"}, "notes_on_the_results": {"notes": ["The plasma frequency is 3.12 eV along b, 2.89 at 19° from c and 1.79 at 19° from the normal to the bc plane, with a root mean square of 2.67. On their own k-mesh, these sums have 0.31 states per eV and atom at the Fermi level.", "The resistivity times λ is 26.4 × 10⁻¹⁶ Ω m² at 5° from [10−1], 27.0 along b and 56.5 at 5° from [101], with a harmonic mean of 32.4."]}, "run_times": {"this_property": ["r²SCAN+rVV10 single point with band energies, 3 runs (9 atoms, 288 k-points): from 15 s (bands at 144 k-points) to 23 s (bands at 320 k-points) on 16 vCPUs (AMD EPYC), summing to 59 s.", "BoltzTraP2, band interpolation and Boltzmann transport, 2 runs (9 atoms, 5 bands): 5 s (144 irreducible k-points) and 6 s (352 irreducible k-points) on 4 vCPUs (AMD EPYC).", "Together these used 16 vCPU-minutes."]}}